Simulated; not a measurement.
{"material": "amorphous Si₉₃Al₇ oxynitride with 93% N", "nominal_atomic_percent": {"Al": 2.99, "N": 53.28, "O": 4.01, "Si": 39.72}, "how_its_cells_were_made": "The learned potential PET-MAD-S 1.6 cooled 6 melts of about 101 atoms (starting temperature 3800 to 4400 K) at 83 to 96 K/ps, with its pressure corrected to DFT's, to 45% of their starting temperature, and then to 300 K in a few ps. VASP, in r²SCAN+rVV10 without spin, then relaxed each glass's atoms and volume at 0 K. Springs kept the hot anions from pairing. So fast a quench leaves more disorder than a real glass has, and the composition may really crystallise or unmix.", "cell": "Number 4 of 6. One cell's values scatter about the glass's.", "atoms_in_the_cell": {"Al": 3, "N": 55, "O": 4, "Si": 41}, "structure": {"method": "A learned potential's quench, last relaxed in r²SCAN+rVV10 by our DFT code.", "cubic_cell_side_angstrom": 10.479, "positions_angstrom": {"Al": [[1.1, 7.08, 3.28], [2.1, 0.55, 10.27], [8.14, 2.35, 2.65]], "N": [[2.11, 2.07, 0.88], [1.05, 8.21, 5.04], [3.6, 3.06, 4.67], [4.66, 5.42, 4.89], [0.76, 0.86, 9.07], [2.58, 9.02, 2.63], [6.39, 7.88, 1.55], [0.91, 3.15, 3.15], [3.78, 9.22, 5.34], [5.96, 1.06, 8.59], [8.02, 5.75, 0.76], [1.93, 6.59, 9.14], [7.35, 4.84, 5.06], [7.87, 6.95, 8.41], [2.0, 9.09, 10.33], [3.78, 0.7, 9.65], [0.87, 7.37, 1.29], [7.86, 4.18, 9.3], [7.14, 1.97, 4.13], [1.8, 9.21, 7.5], [6.02, 4.41, 2.71], [9.11, 8.15, 5.47], [4.34, 2.38, 7.29], [2.41, 0.75, 3.62], [4.69, 3.27, 10.33], [5.4, 8.83, 7.98], [0.08, 6.39, 7.16], [0.05, 5.78, 4.31], [9.05, 8.62, 1.38], [3.65, 6.74, 1.07], [10.08, 3.15, 0.33], [2.74, 4.58, 7.1], [7.94, 6.77, 3.32], [8.62, 0.86, 1.75], [1.56, 2.34, 5.87], [5.49, 6.01, 7.15], [6.45, 10.44, 0.32], [2.83, 6.95, 6.64], [7.34, 2.82, 0.98], [1.52, 4.86, 0.95], [8.49, 1.49, 9.36], [10.31, 10.05, 3.59], [10.2, 0.25, 6.43], [5.79, 6.46, 9.7], [9.87, 2.86, 7.83], [9.48, 3.05, 5.17], [3.6, 4.05, 2.23], [6.33, 7.77, 5.41], [7.2, 2.6, 6.84], [8.84, 4.09, 2.78], [4.52, 8.94, 0.41], [5.22, 10.16, 3.11], [7.69, 9.61, 3.72], [10.32, 8.62, 9.06], [6.0, 0.18, 5.83]], "O": [[0.59, 10.31, 1.25], [2.5, 6.13, 3.3], [10.01, 6.04, 9.7], [4.93, 2.03, 1.95]], "Si": [[0.4, 10.16, 7.92], [3.94, 5.69, 6.44], [7.71, 8.07, 4.48], [0.93, 6.13, 0.06], [10.16, 4.12, 3.94], [8.14, 2.83, 8.26], [2.95, 8.33, 1.06], [10.11, 2.07, 9.38], [1.31, 10.25, 2.76], [3.64, 9.94, 3.74], [6.51, 0.37, 4.18], [7.68, 1.14, 0.34], [0.98, 3.27, 1.37], [7.38, 5.77, 9.62], [1.75, 5.93, 7.54], [5.86, 1.49, 6.98], [10.21, 9.47, 5.19], [2.09, 2.34, 4.19], [3.63, 2.69, 1.14], [8.92, 9.92, 2.54], [5.17, 7.27, 0.54], [4.6, 2.08, 9.03], [1.69, 8.26, 8.91], [10.32, 6.9, 5.55], [2.44, 8.46, 6.07], [7.74, 3.12, 5.32], [5.76, 9.49, 1.56], [5.36, 9.09, 6.21], [7.52, 5.1, 3.34], [0.13, 8.79, 0.54], [7.97, 7.26, 1.67], [4.51, 4.19, 3.71], [6.14, 5.99, 5.57], [6.08, 7.25, 8.2], [5.78, 3.33, 1.32], [8.56, 4.05, 0.5], [3.07, 3.05, 6.37], [2.85, 5.48, 1.88], [10.4, 2.16, 6.35], [5.22, 10.19, 9.48], [9.56, 7.05, 8.46]]}}, "density": {"method": "The volume that VASP's r²SCAN+rVV10 gave after the learned potential's quench.", "known_error": "It was 4% from the measured density (root mean square) in 45 oxide glasses and dense films.", "g_per_cm3": 2.98}, "thermal_conductivity": {"method": "Calculated by the harmonic theory of Allen and Feldman, in r²SCAN+rVV10 without spin, by our plane-wave PAW DFT code. That relaxed the cell's atoms again at its volume, to 0.003 eV/Å, and found its force constants by perturbation theory, at 500 eV and Γ. They were interpolated to 4×4×4 wavevectors, with the long-ranged forces of the Born charges. A mode's diffusivity sums its couplings to the others by the heat flux, and we gave that sum's delta function a Gaussian's standard deviation of 1.8 meV, which is four spacings of the lower half of the modes. The modes have Bose–Einstein statistics, and the structure is frozen at every temperature. Anharmonicity, the long free paths of sound waves, any electrons' heat and a film's interfaces are left out.", "known_error": "It usually reads low, and it failed its check on films. For about 55 bulk oxide glasses at room temperature, it gave a median 0.8 of the measured value, and 0.65 to 1.1 for eight in ten. About a quarter of those were measured as diffusivities, which we multiplied by our own heat capacities. For 19 oxide and nitride films the median was 0.8 too, but that range was 0.5 to 1.6, and it predicted the changes between one laboratory's films no better than assuming none. In–Zn and In–Ga–Zn oxides read 0.45 to 0.75, and no oxide of Hf or Zr could be checked. Other temperatures are nearly unchecked, and the cold values can be much lower still, as Si₃N₄'s was at 100 K.", "cautions": ["Some of these results are doubtful; see the notes after them."], "at_300_k_w_per_m_k": 1.41, "along_x_y_and_z_at_300_k_w_per_m_k": [1.46, 1.33, 1.45], "by_temperature_w_per_m_k": {"100 K": 0.493, "150 K": 0.818, "200 K": 1.07, "250 K": 1.27, "300 K": 1.41, "400 K": 1.61, "500 K": 1.73, "600 K": 1.81}, "notes_on_the_results": {"cautions": ["In this cell, halving or doubling the Gaussian changes the value at 100 K by 16%."]}}, "dielectric_response": {"method": "Perturbation theory in r²SCAN+rVV10 by our DFT code, on a shifted 2×2×2 mesh, with the ions' part from the harmonic modes at Γ. One soft mode can dominate that part in a cell.", "known_error": "These weren't themselves checked against measurements. In 356 oxide cells both constants were a median 2% above those of a method in VASP, whose static constant erred by about 25% against measured oxides. That one was 1.6 to 1.8 times too high for five of nine films with much La or Zr, and only 0.4 to 0.6 of the four highest measured constants, those of Nb₂O₅, SrTa₂O₆, LaLuO₃ and a bismuth borate.", "electronic_dielectric_constant": 3.97, "static_dielectric_constant": 8.39, "mean_born_charges_e": {"Al": 2.81, "N": -2.43, "O": -1.94, "Si": 3.25}}, "run_times": ["r²SCAN+rVV10 relaxation, perturbation theory with a field and Allen–Feldman sums in our DFT code (103 atoms): 439 s on 16 vCPUs (AMD EPYC)."]}